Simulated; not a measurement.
{"material": "Ag₃In on SiGe(110)", "family": "metallic compounds on silicon and germanium", "design": {"semiconductor": "SiGe", "face": "(110)", "contact": "Ag3In"}, "name": "Ag₃In on SiGe(110)", "semiconductor": "SiGe", "semiconductor_face": "(110)", "contact": "Ag3In", "contact_structure": "relaxed from COD 1510013", "contact_space_group": "Pm-3m", "spin": "none, so any magnetic order is left out", "terminating_element": null, "segregated_element": null, "method": "Periodic cells of alternating semiconductor and contact, each with two interfaces and its own orientation of the contact, which takes the strain. The learned potential PET-MAD chose each cell's endings and arrangement. Our DFT code then relaxed all but the semiconductor's middle in r²SCAN (PAW, 480 eV). A barrier joins r²SCAN's Fermi level to the bulk's HSE06 band edges through the electrostatic potential in that middle, with spin–orbit coupling in the valence edge. It and the interface energy are means of the cell's two interfaces. The interface energy is against the bulk semiconductor and the strained contact, whose strain energy is the learned potential's, at the chemical potentials given, which are in the middle of any range that is left free, and against the pure element for any added atoms. That with no reservoir has each cell at the potentials that favour it least, of those that the two crystals allow. A relaxation has settled once its forces are under 0.12 eV/Å and the next step promises under 0.03 eV, or once they are under 0.35 eV/Å and two steps have gained under 0.03 eV.", "check_against_measurements": {"summary": "This method failed its comparison with measurements on such contacts. Against published barriers of 12 compound contacts on Si and Ge, half of them sputtered nitrides and most with one reading, it was 0.30 eV off (root mean square). The difference between two contacts was 0.36 eV off, which is worse than the 0.26 eV of predicting none, and had the right sign in only 7 of 18 pairs that differ by 0.2 eV or more. Three of the nitrides, including the worst miss, had an amorphous layer at the interface, which the calculation lacks, but it fails without them too. SiGe and interface energies are unchecked. So these values are this method's, and aren't known to be a real contact's.", "properties": {}}, "notes": ["every interface is clean and at 0 K; the search lets the outer 3 to 4 Å of each crystal mix, which for a reactive metal can take up most or all of the contact, as that may be only 11 Å thick", "the search is short and can miss the lowest arrangement, and the barriers have no image lowering or band bending", "the k-mesh is shifted to leave out the zone's centre, so states at a band's very edge aren't sampled; a negative barrier means that the Fermi level lies in the band, and its size is rough", "VASP supplied the band edges' small steps from the k-mesh to the true extrema, and the spin–orbit shift", "SiGe is an ordered crystal, which stands for the alloy with equal parts"], "caution": "Some of these results are doubtful; see the notes after them.", "electron_barrier_eV": 0.85, "hole_barrier_eV": 0.18, "hse06_band_gap_eV": 1.03, "interface_energy_J_per_m2": 0.78, "interface_energy_with_no_reservoir_J_per_m2": 0.82, "values_are": "means over the cells", "cells_without_a_result": 0, "barrier_standard_error_eV": 0.07, "barrier_standard_error_is": "from the 0.14 eV by which such a contact's cells usually scatter", "chemical_potentials_against_the_elements_eV": {"Si": 0.01, "Ge": 0.01, "Ag": -0.02, "In": -0.1}, "cells": [{"contact_face": "(100)", "contact_strains_percent": [4.7, -1.3], "area_angstrom2": 108.7, "formula": "Ag59Ge65In25Si65", "electron_barrier_eV": 0.79, "hole_barrier_eV": 0.25, "interface_energy_J_per_m2": 0.86, "k_mesh": [4, 2, 1], "largest_force_eV_per_angstrom": 0.041, "relaxation_settled": true, "thickest_mixed_layer_angstrom": 0.0, "contact_atoms": 84, "contact_atoms_over_3.6_angstrom_from_the_semiconductors": 60, "structure_from_the_learned_potential": {"lattice_angstrom": [[-7.841, 5.545, 0.0], [-3.921, -11.089, 0.0], [-3.828, -2.104, 40.65]], "species": ["Ag", "Ag", "Ag", "Ag", "Ag", "Ag", "Ag", "Ag", "Ag", "Ag", "Ag", "Ag", "Ag", "Ag", "In", "In", "In", "Ag", "In", "Ag", "In", "Ag", "In", "In", "Si", "Si", "Ge", "Si", "Ge", "Ge", "Ge", "Si", "Si", "Ge", "Ge", "Si", "Ge", "Ge", "Ge", "Si", "Si", "Si", "Si", "Ge", "Si", "Si", "Si", "Si", "Ge", "Si", "Ge", "Ge", "Ge", "Ge", "Si", "Si", "Si", "Si", "Si", "Ge", "Ge", "Ge", "Ge", "Ge", "Si", "Si", "Si", "Si", "Si", "Ge", "Ge", "Ge", "Ge", "Ge", "Si", "Si", "Si", "Si", "Si", "Ge", "Ge", "Ge", "Ge", "Ge", "Si", "Si", "Si", "Si", "Si", "Ge", "Ge", "Ge", "Ge", "Ge", "Si", "Si", "Si", "Si", "Si", "Ge", "Ge", "Ge", "Ge", "Ge", "Si", "Si", "Si", "Si", "Si", "Ge", "Ge", "Ge", "Ge", "Ge", "Si", "Si", "Si", "Si", "Si", "Ge", "Ge", "Ge", "Ge", "Ge", "Ge", "Ge", "Ge", "Ge", "Ge", "Si", "Si", "Si", "Si", "Si", "Si", "Ge", "Si", "Si", "Si", "Ge", "Ge", "Ge", "Si", "Ge", "Ge", "Si", "Ge", "Ge", "Ge", "Ge", "Si", "Si", "Si", "Si", "In", "In", "In", "Ag", "In", "Ag", "Ag", "Ag", "In", "Ag", "In", "Ag", "Ag", "Ag", "Ag", "Ag", "Ag", "Ag", "Ag", "Ag", "Ag", "Ag", "Ag", "Ag", "Ag", "In", "Ag", "In", "Ag", "In", "Ag", "In", "Ag", "In", "Ag", "In", "Ag", "Ag", "Ag", "Ag", "Ag", "Ag", "Ag", "Ag", "Ag", "Ag", "Ag", "Ag", "Ag", "In", "Ag", "In", "Ag", "In", "Ag", "In", "Ag", "In", "Ag", "In"], "cartesian_positions_angstrom": [[-9.008, 0.849, -16.4], [-6.072, 0.109, -16.397], [-10.83, -4.735, -16.283], [-4.857, 2.762, -16.316], [-5.085, -6.4, -16.278], [-6.066, -9.312, -16.254], [-9.904, -1.856, -16.212], [-7.901, -5.424, -16.248], [-4.09, -3.609, -16.139], [-7.752, 3.432, -16.189], [-2.792, -0.967, -16.056], [-7.012, -2.644, -16.071], [-5.018, -1.408, -14.308], [-6.915, -7.22, -14.291], [-1.95, -3.112, -14.261], [-4.198, -8.437, -14.378], [-7.998, -0.492, -14.19], [-3.264, -5.686, -14.166], [-9.727, -6.668, -14.153], [-0.643, -0.265, -14.134], [-9.022, -3.71, -14.128], [-5.972, 1.524, -13.993], [-5.866, -4.409, -13.995], [-3.211, 0.805, -13.592], [-5.915, -8.373, -11.894], [-5.861, -2.809, -11.834], [-3.859, -6.907, -11.876], [-5.946, 2.671, -11.767], [-7.812, 4.244, -11.775], [-7.912, -6.992, -11.748], [-3.915, -1.33, -11.763], [-9.758, -2.803, -11.734], [-1.931, -2.668, -11.725], [-7.823, -1.411, -11.704], [-1.957, 1.401, -9.84], [-7.816, -5.534, -9.854], [-5.846, -4.161, -9.833], [-1.959, -4.175, -9.848], [-9.781, -4.175, -9.791], [-7.831, 5.573, -9.804], [-3.912, -5.573, -9.856], [-7.838, -0.001, -9.79], [-3.935, 0.024, -9.791], [-5.9, 1.38, -9.76], [-5.874, -8.312, -7.868], [-5.872, -2.784, -7.858], [-1.964, -2.788, -7.868], [-9.792, -2.777, -7.839], [-7.826, -6.918, -7.87], [-5.879, 2.795, -7.834], [-7.852, 4.163, -7.852], [-3.916, -1.388, -7.845], [-3.908, -6.931, -7.864], [-7.833, -1.392, -7.836], [-3.918, 0.001, -5.882], [-7.836, -5.546, -5.89], [-0.006, -0.001, -5.884], [-3.916, -5.549, -5.891], [-7.836, 0.001, -5.88], [-5.874, -4.16, -5.885], [-5.875, 1.392, -5.882], [-1.956, -4.158, -5.889], [-1.959, 1.394, -5.892], [-9.801, -4.164, -5.88], [-5.881, -8.317, -3.921], [-5.881, -2.772, -3.921], [-9.802, -2.772, -3.921], [-1.96, -2.772, -3.921], [-5.881, 2.772, -3.921], [-3.921, -1.386, -3.921], [-7.841, -6.931, -3.921], [-7.841, 4.158, -3.921], [-3.921, -6.931, -3.921], [-7.841, -1.386, -3.921], [-3.921, -5.545, -1.96], [-3.921, 0.0, -1.96], [-7.841, 0.0, -1.96], [-11.762, -5.545, -1.96], [-7.841, -5.545, -1.96], [-1.96, 1.386, -1.96], [-5.881, -4.158, -1.96], [-9.802, -4.158, -1.96], [-1.96, -4.158, -1.96], [-5.881, 1.386, -1.96], [-1.96, -2.772, 0.0], [-5.881, -8.317, 0.0], [-5.881, 2.772, 0.0], [-9.802, -2.772, 0.0], [-5.881, -2.772, 0.0], [-3.921, -6.931, 0.0], [-3.921, -1.386, 0.0], [-7.841, -1.386, 0.0], [-7.841, 4.158, 0.0], [-7.841, -6.931, 0.0], [-11.762, -5.545, 1.96], [-3.921, -5.545, 1.96], [-7.841, -5.545, 1.96], [-7.841, 0.0, 1.96], [-3.921, 0.0, 1.96], [-1.96, -4.158, 1.96], [-1.96, 1.386, 1.96], [-5.881, 1.386, 1.96], [-9.802, -4.158, 1.96], [-5.881, -4.158, 1.96], [-9.802, -2.772, 3.921], [-1.96, -2.772, 3.921], [-5.881, -2.772, 3.921], [-5.881, 2.772, 3.921], [-5.881, -8.317, 3.921], [-7.841, 4.158, 3.921], [-3.921, -6.931, 3.921], [-7.841, -6.931, 3.921], [-7.841, -1.386, 3.921], [-3.921, -1.386, 3.921], [-7.844, -0.0, 5.88], [-0.008, 0.008, 5.876], [-3.924, -0.001, 5.888], [-7.841, -5.556, 5.899], [-3.926, -5.549, 5.88], [-9.799, -4.167, 5.879], [-1.964, -4.161, 5.882], [-5.883, -4.159, 5.89], [-5.882, 1.389, 5.884], [-1.967, 1.395, 5.902], [-3.917, -6.948, 7.832], [-7.854, -1.395, 7.835], [-7.853, 4.17, 7.835], [-3.923, -1.386, 7.857], [-7.844, -6.927, 7.886], [-5.895, 2.781, 7.844], [-1.959, -2.77, 7.843], [-9.801, -2.793, 7.848], [-5.891, -2.779, 7.865], [-5.891, -8.325, 7.894], [-3.89, -5.515, 9.749], [-5.931, 1.345, 9.766], [-7.849, 5.56, 9.794], [-7.87, -0.037, 9.811], [-3.951, 0.018, 9.814], [-1.946, -4.142, 9.813], [-5.866, -4.184, 9.824], [-9.82, -4.175, 9.816], [-7.854, -5.55, 9.878], [-1.967, 1.391, 9.89], [-7.867, -1.521, 11.692], [-1.946, -2.681, 11.73], [-7.823, 4.226, 11.752], [-3.835, -6.781, 11.747], [-3.937, -1.334, 11.788], [-7.949, -7.042, 11.772], [-5.998, 2.61, 11.787], [-9.847, -2.866, 11.812], [-5.88, -2.874, 11.846], [-5.791, -8.242, 11.839], [-6.018, -4.769, 13.894], [-3.77, 0.549, 13.913], [-4.024, -8.775, 14.035], [-9.019, -3.802, 14.09], [-9.736, -6.587, 14.061], [-6.496, 1.624, 14.063], [-0.838, -0.448, 14.13], [-3.278, -5.864, 14.124], [-1.884, -3.344, 14.209], [-6.845, -7.654, 14.198], [-7.932, -0.88, 14.222], [-4.925, -2.111, 14.318], [-7.842, -5.707, 16.089], [-2.831, -1.274, 16.098], [-7.015, -2.964, 16.078], [-5.894, -9.609, 16.118], [-9.922, -2.036, 16.176], [-7.746, 3.315, 16.167], [-5.006, -6.765, 16.18], [-4.802, 2.531, 16.157], [-5.865, -0.203, 16.178], [-3.962, -4.017, 16.191], [-10.803, -4.893, 16.212], [-8.858, 0.649, 16.328], [-3.007, -5.816, 18.297], [-3.969, -8.581, 18.238], [-8.862, -3.94, 18.199], [-9.776, -6.745, 18.213], [-6.888, -7.655, 18.212], [-3.892, 0.625, 18.199], [-0.975, -0.3, 18.21], [-1.978, -3.033, 18.282], [-6.812, 1.567, 18.272], [-7.83, -1.208, 18.262], [-4.916, -2.11, 18.162], [-5.948, -4.851, 18.188], [-4.999, -6.726, 20.277], [-9.788, -2.138, 20.288], [-10.793, -4.895, 20.247], [-7.882, -5.786, 20.283], [-4.891, 2.502, 20.288], [-5.918, -9.513, 20.275], [-2.96, -1.186, 20.295], [-7.83, 3.433, 20.273], [-8.784, 0.636, 20.296], [-5.838, -0.296, 20.299], [-6.862, -3.046, 20.283], [-3.987, -3.936, 20.266], [-2.977, -5.801, 22.212], [-3.946, -8.625, 22.28], [-8.821, -3.947, 22.402], [-9.84, -6.651, 22.357], [-6.963, -7.648, 22.35], [-3.925, 0.65, 22.385], [-1.001, -0.257, 22.331], [-1.933, -3.063, 22.311], [-6.832, 1.607, 22.313], [-7.793, -1.249, 22.361], [-4.853, -2.158, 22.396], [-5.927, -4.86, 22.363]]}, "structure_relaxed_in_r2scan": {"lattice_angstrom": [[-7.841, 5.545, 0.0], [-3.921, -11.089, 0.0], [-3.801, -2.084, 40.582]], "species": ["Ag", "Ag", "Ag", "Ag", "Ag", "Ag", "Ag", "Ag", "Ag", "Ag", "Ag", "Ag", "Ag", "Ag", "In", "In", "In", "Ag", "In", "Ag", "In", "Ag", "In", "In", "Si", "Si", "Ge", "Si", "Ge", "Ge", "Ge", "Si", "Si", "Ge", "Ge", "Si", "Ge", "Ge", "Ge", "Si", "Si", "Si", "Si", "Ge", "Si", "Si", "Si", "Si", "Ge", "Si", "Ge", "Ge", "Ge", "Ge", "Si", "Si", "Si", "Si", "Si", "Ge", "Ge", "Ge", "Ge", "Ge", "Si", "Si", "Si", "Si", "Si", "Ge", "Ge", "Ge", "Ge", "Ge", "Si", "Si", "Si", "Si", "Si", "Ge", "Ge", "Ge", "Ge", "Ge", "Si", "Si", "Si", "Si", "Si", "Ge", "Ge", "Ge", "Ge", "Ge", "Si", "Si", "Si", "Si", "Si", "Ge", "Ge", "Ge", "Ge", "Ge", "Si", "Si", "Si", "Si", "Si", "Ge", "Ge", "Ge", "Ge", "Ge", "Si", "Si", "Si", "Si", "Si", "Ge", "Ge", "Ge", "Ge", "Ge", "Ge", "Ge", "Ge", "Ge", "Ge", "Si", "Si", "Si", "Si", "Si", "Si", "Ge", "Si", "Si", "Si", "Ge", "Ge", "Ge", "Si", "Ge", "Ge", "Si", "Ge", "Ge", "Ge", "Ge", "Si", "Si", "Si", "Si", "In", "In", "In", "Ag", "In", "Ag", "Ag", "Ag", "In", "Ag", "In", "Ag", "Ag", "Ag", "Ag", "Ag", "Ag", "Ag", "Ag", "Ag", "Ag", "Ag", "Ag", "Ag", "Ag", "In", "Ag", "In", "Ag", "In", "Ag", "In", "Ag", "In", "Ag", "In", "Ag", "Ag", "Ag", "Ag", "Ag", "Ag", "Ag", "Ag", "Ag", "Ag", "Ag", "Ag", "Ag", "In", "Ag", "In", "Ag", "In", "Ag", "In", "Ag", "In", "Ag", "In"], "cartesian_positions_angstrom": [[-9.017, 0.859, -16.398], [-6.11, 0.093, -16.369], [-10.817, -4.713, -16.276], [-4.881, 2.73, -16.301], [-5.12, -6.39, -16.256], [-6.098, -9.316, -16.202], [-9.899, -1.848, -16.223], [-7.929, -5.451, -16.257], [-4.095, -3.612, -16.117], [-7.755, 3.428, -16.195], [-2.756, -0.99, -16.033], [-7.01, -2.671, -16.071], [-5.003, -1.429, -14.329], [-6.929, -7.228, -14.278], [-1.94, -3.12, -14.24], [-4.178, -8.423, -14.376], [-8.017, -0.489, -14.178], [-3.242, -5.68, -14.183], [-9.762, -6.667, -14.156], [-0.655, -0.233, -14.14], [-8.992, -3.686, -14.143], [-6.002, 1.516, -13.964], [-5.818, -4.421, -13.952], [-3.248, 0.785, -13.555], [-5.931, -8.372, -11.85], [-5.868, -2.806, -11.802], [-3.857, -6.92, -11.884], [-5.941, 2.7, -11.766], [-7.822, 4.25, -11.782], [-7.901, -6.967, -11.738], [-3.921, -1.341, -11.739], [-9.749, -2.817, -11.734], [-1.936, -2.674, -11.704], [-7.821, -1.411, -11.694], [-1.96, 1.386, -9.813], [-7.816, -5.526, -9.83], [-5.843, -4.164, -9.812], [-1.961, -4.181, -9.838], [-9.779, -4.175, -9.784], [-7.828, 5.567, -9.8], [-3.913, -5.582, -9.846], [-7.833, 0.006, -9.786], [-3.944, 0.021, -9.778], [-5.895, 1.391, -9.762], [-5.878, -8.312, -7.852], [-5.87, -2.776, -7.847], [-1.962, -2.788, -7.863], [-9.792, -2.773, -7.841], [-7.829, -6.923, -7.861], [-5.88, 2.794, -7.833], [-7.852, 4.16, -7.852], [-3.913, -1.392, -7.834], [-3.913, -6.937, -7.857], [-7.834, -1.392, -7.836], [-3.917, 0.003, -5.88], [-7.838, -5.544, -5.889], [-0.004, -0.003, -5.885], [-3.917, -5.547, -5.89], [-7.835, 0.001, -5.881], [-5.876, -4.16, -5.881], [-5.877, 1.391, -5.88], [-1.958, -4.159, -5.886], [-1.958, 1.388, -5.885], [-9.803, -4.162, -5.882], [-5.881, -8.317, -3.921], [-5.881, -2.772, -3.921], [-9.802, -2.772, -3.921], [-1.96, -2.772, -3.921], [-5.881, 2.772, -3.921], [-3.921, -1.386, -3.921], [-7.841, -6.931, -3.921], [-7.841, 4.158, -3.921], [-3.921, -6.931, -3.921], [-7.841, -1.386, -3.921], [-3.921, -5.545, -1.96], [-3.921, 0.0, -1.96], [-7.841, 0.0, -1.96], [-11.762, -5.545, -1.96], [-7.841, -5.545, -1.96], [-1.96, 1.386, -1.96], [-5.881, -4.158, -1.96], [-9.802, -4.158, -1.96], [-1.96, -4.158, -1.96], [-5.881, 1.386, -1.96], [-1.96, -2.772, 0.0], [-5.881, -8.317, 0.0], [-5.881, 2.772, 0.0], [-9.802, -2.772, 0.0], [-5.881, -2.772, 0.0], [-3.921, -6.931, 0.0], [-3.921, -1.386, 0.0], [-7.841, -1.386, 0.0], [-7.841, 4.158, 0.0], [-7.841, -6.931, 0.0], [-11.762, -5.545, 1.96], [-3.921, -5.545, 1.96], [-7.841, -5.545, 1.96], [-7.841, 0.0, 1.96], [-3.921, 0.0, 1.96], [-1.96, -4.158, 1.96], [-1.96, 1.386, 1.96], [-5.881, 1.386, 1.96], [-9.802, -4.158, 1.96], [-5.881, -4.158, 1.96], [-9.802, -2.772, 3.921], [-1.96, -2.772, 3.921], [-5.881, -2.772, 3.921], [-5.881, 2.772, 3.921], [-5.881, -8.317, 3.921], [-7.841, 4.158, 3.921], [-3.921, -6.931, 3.921], [-7.841, -6.931, 3.921], [-7.841, -1.386, 3.921], [-3.921, -1.386, 3.921], [-7.842, -0.001, 5.881], [-0.004, 0.002, 5.88], [-3.923, -0.002, 5.888], [-7.843, -5.552, 5.896], [-3.924, -5.55, 5.88], [-9.803, -4.165, 5.88], [-1.963, -4.162, 5.881], [-5.884, -4.161, 5.887], [-5.882, 1.388, 5.884], [-1.964, 1.39, 5.898], [-3.918, -6.949, 7.835], [-7.854, -1.396, 7.835], [-7.85, 4.165, 7.842], [-3.918, -1.394, 7.851], [-7.845, -6.934, 7.876], [-5.893, 2.776, 7.847], [-1.952, -2.773, 7.84], [-9.8, -2.788, 7.845], [-5.888, -2.773, 7.853], [-5.89, -8.323, 7.884], [-3.89, -5.522, 9.756], [-5.919, 1.344, 9.772], [-7.841, 5.553, 9.799], [-7.863, -0.037, 9.807], [-3.948, 0.009, 9.806], [-1.944, -4.145, 9.811], [-5.858, -4.181, 9.808], [-9.813, -4.17, 9.811], [-7.845, -5.541, 9.85], [-1.967, 1.381, 9.875], [-7.849, -1.512, 11.699], [-1.953, -2.688, 11.722], [-7.828, 4.23, 11.774], [-3.827, -6.788, 11.77], [-3.937, -1.337, 11.793], [-7.937, -7.026, 11.747], [-5.995, 2.628, 11.786], [-9.829, -2.865, 11.812], [-5.869, -2.866, 11.825], [-5.794, -8.239, 11.798], [-5.988, -4.768, 13.87], [-3.803, 0.519, 13.916], [-3.998, -8.749, 14.039], [-9.016, -3.809, 14.102], [-9.764, -6.577, 14.042], [-6.477, 1.612, 14.056], [-0.857, -0.42, 14.151], [-3.291, -5.844, 14.144], [-1.876, -3.357, 14.209], [-6.836, -7.676, 14.18], [-7.941, -0.86, 14.231], [-4.93, -2.13, 14.348], [-7.842, -5.728, 16.076], [-2.801, -1.282, 16.113], [-7.04, -2.968, 16.081], [-5.884, -9.6, 16.128], [-9.94, -2.018, 16.18], [-7.736, 3.304, 16.161], [-5.025, -6.749, 16.192], [-4.787, 2.51, 16.152], [-5.874, -0.216, 16.169], [-3.945, -4.011, 16.207], [-10.81, -4.894, 16.233], [-8.868, 0.657, 16.355], [-3.021, -5.805, 18.324], [-3.962, -8.561, 18.247], [-8.868, -3.951, 18.18], [-9.77, -6.761, 18.197], [-6.895, -7.653, 18.196], [-3.899, 0.624, 18.184], [-0.977, -0.293, 18.22], [-1.991, -3.033, 18.294], [-6.786, 1.558, 18.256], [-7.827, -1.21, 18.25], [-4.918, -2.101, 18.137], [-5.949, -4.84, 18.177], [-5.026, -6.718, 20.275], [-9.756, -2.153, 20.275], [-10.796, -4.906, 20.219], [-7.88, -5.774, 20.263], [-4.881, 2.505, 20.27], [-5.927, -9.493, 20.257], [-2.962, -1.165, 20.273], [-7.827, 3.418, 20.254], [-8.748, 0.635, 20.271], [-5.832, -0.299, 20.282], [-6.862, -3.037, 20.26], [-4.014, -3.911, 20.262], [-2.964, -5.808, 22.154], [-3.936, -8.62, 22.238], [-8.818, -3.949, 22.381], [-9.825, -6.642, 22.314], [-6.979, -7.629, 22.329], [-3.928, 0.669, 22.377], [-0.995, -0.253, 22.268], [-1.941, -3.076, 22.269], [-6.814, 1.61, 22.29], [-7.787, -1.261, 22.342], [-4.837, -2.126, 22.382], [-5.938, -4.837, 22.328]]}}, {"contact_face": "(100)", "contact_strains_percent": [-0.7, -6.3], "area_angstrom2": 65.2, "formula": "Ag38Ge45In16Si45", "electron_barrier_eV": 0.79, "hole_barrier_eV": 0.24, "interface_energy_J_per_m2": 0.7, "k_mesh": [6, 2, 1], "largest_force_eV_per_angstrom": 0.034, "relaxation_settled": true, "thickest_mixed_layer_angstrom": 0.0, "contact_atoms": 54, "contact_atoms_over_3.6_angstrom_from_the_semiconductors": 40, "structure_from_the_learned_potential": {"lattice_angstrom": [[0.0, 5.545, 0.0], [-11.762, 0.0, 0.0], [-0.018, -2.457, 45.453]], "species": ["Ag", "Ag", "Ag", "Ag", "Ag", "Ag", "Ag", "Ag", "Ag", "Ag", "In", "In", "Ag", "In", "In", "Ge", "Ge", "Si", "Ge", "Si", "Si", "Si", "Si", "Si", "Ge", "Ge", "Ge", "Ge", "Ge", "Ge", "Si", "Si", "Si", "Si", "Si", "Si", "Ge", "Ge", "Ge", "Si", "Si", "Si", "Ge", "Ge", "Ge", "Si", "Si", "Si", "Ge", "Ge", "Ge", "Si", "Si", "Si", "Ge", "Ge", "Ge", "Si", "Si", "Si", "Ge", "Ge", "Ge", "Si", "Si", "Si", "Ge", "Ge", "Ge", "Si", "Si", "Si", "Ge", "Ge", "Ge", "Si", "Si", "Si", "Ge", "Ge", "Ge", "Ge", "Ge", "Ge", "Si", "Si", "Si", "Ge", "Ge", "Si", "Ge", "Si", "Si", "Si", "Si", "Si", "Ge", "Ge", "Ge", "Ge", "Ge", "Ge", "Si", "Si", "Si", "Ag", "In", "In", "In", "Ag", "In", "Ag", "Ag", "Ag", "Ag", "Ag", "Ag", "Ag", "Ag", "Ag", "Ag", "In", "Ag", "In", "Ag", "In", "Ag", "In", "Ag", "Ag", "Ag", "Ag", "Ag", "Ag", "Ag", "Ag", "Ag", "In", "Ag", "In", "Ag", "In", "Ag", "In"], "cartesian_positions_angstrom": [[-7.343, 3.322, -18.415], [-4.389, 3.325, -18.414], [-1.447, 3.252, -18.313], [-10.286, 3.251, -18.307], [-7.312, 0.568, -18.308], [-4.418, 0.57, -18.305], [-1.467, 0.462, -18.26], [-10.264, 0.459, -18.258], [-8.892, 1.921, -16.229], [-2.831, 1.924, -16.227], [-5.864, 2.18, -16.235], [-0.0, 4.521, -16.144], [-11.74, 1.802, -16.077], [-8.137, 4.6, -16.075], [-3.601, 4.6, -16.071], [-9.804, 1.465, -13.79], [-1.937, 1.463, -13.785], [0.012, 5.583, -13.737], [-5.869, 1.334, -13.725], [-7.878, 5.562, -13.683], [-3.861, 5.56, -13.679], [-9.809, 2.792, -11.804], [-1.935, 2.792, -11.802], [-5.872, 2.774, -11.807], [-11.752, 4.182, -11.777], [-7.841, 4.141, -11.762], [-3.9, 4.141, -11.758], [-9.795, 1.398, -9.836], [-1.948, 1.397, -9.835], [-5.873, 1.395, -9.83], [-7.835, 5.548, -9.813], [-11.754, 5.554, -9.81], [-3.913, 5.549, -9.812], [-9.795, 2.772, -7.859], [-1.956, 2.772, -7.858], [-5.876, 2.774, -7.857], [-11.755, 4.158, -7.852], [-7.835, 4.162, -7.849], [-3.913, 4.163, -7.848], [0.003, -0.001, -5.887], [-7.839, 0.001, -5.885], [-3.918, 0.001, -5.884], [-1.956, 1.388, -5.888], [-9.798, 1.388, -5.888], [-5.877, 1.389, -5.887], [-9.802, 2.772, -3.921], [-5.881, 2.772, -3.921], [-1.96, 2.772, -3.921], [0.0, 4.158, -3.921], [-7.841, 4.158, -3.921], [-3.921, 4.158, -3.921], [-7.841, 0.0, -1.96], [-3.921, 0.0, -1.96], [0.0, 0.0, -1.96], [-9.802, 1.386, -1.96], [-5.881, 1.386, -1.96], [-1.96, 1.386, -1.96], [-5.881, 2.772, 0.0], [-1.96, 2.772, 0.0], [-9.802, 2.772, 0.0], [-7.841, 4.158, 0.0], [-3.921, 4.158, 0.0], [0.0, 4.158, 0.0], [-3.921, 0.0, 1.96], [0.0, 0.0, 1.96], [-7.841, 0.0, 1.96], [-5.881, 1.386, 1.96], [-1.96, 1.386, 1.96], [-9.802, 1.386, 1.96], [-1.96, 2.772, 3.921], [-9.802, 2.772, 3.921], [-5.881, 2.772, 3.921], [-3.921, 4.158, 3.921], [0.0, 4.158, 3.921], [-7.841, 4.158, 3.921], [-0.004, -0.003, 5.889], [-7.844, -0.004, 5.891], [-3.924, -0.004, 5.891], [-1.963, 1.384, 5.88], [-9.803, 1.384, 5.88], [-5.883, 1.385, 5.881], [-11.766, 4.158, 7.859], [-7.846, 4.159, 7.864], [-3.924, 4.159, 7.864], [-9.807, 2.771, 7.842], [-1.967, 2.771, 7.843], [-5.886, 2.773, 7.844], [-5.887, 1.383, 9.801], [-9.807, 1.39, 9.805], [-11.77, 5.545, 9.828], [-1.968, 1.391, 9.806], [-7.847, 5.54, 9.839], [-3.93, 5.539, 9.84], [-9.802, 2.795, 11.75], [-1.983, 2.794, 11.753], [-5.893, 2.761, 11.762], [-0.011, 4.158, 11.805], [-7.837, 4.146, 11.811], [-3.946, 4.145, 11.814], [-9.768, 1.36, 13.642], [-2.016, 1.357, 13.645], [-5.895, 1.34, 13.683], [-11.772, 0.04, 13.745], [-7.844, 5.452, 13.835], [-3.947, 5.453, 13.836], [-5.885, 5.109, 16.042], [-2.314, 2.317, 16.082], [-9.43, 2.278, 16.089], [-5.869, 2.401, 16.147], [-8.707, 4.953, 16.196], [-11.757, 4.744, 16.209], [-3.059, 4.991, 16.198], [-7.388, 0.917, 18.229], [-4.428, 0.889, 18.256], [-10.337, 0.794, 18.298], [-1.472, 0.796, 18.297], [-4.392, 3.646, 18.309], [-7.324, 3.672, 18.319], [-10.279, 3.589, 18.391], [-1.45, 3.591, 18.396], [-2.952, 4.998, 20.524], [-2.946, 2.216, 20.509], [-11.762, 2.203, 20.53], [-11.761, 4.986, 20.555], [-8.813, 5.003, 20.521], [-8.814, 2.221, 20.508], [-5.884, 2.25, 20.491], [-5.88, 5.033, 20.494], [-4.409, 3.621, 22.707], [-1.469, 3.598, 22.73], [-1.473, 0.83, 22.732], [-10.292, 0.832, 22.732], [-10.293, 3.6, 22.73], [-7.353, 3.621, 22.707], [-7.353, 0.852, 22.709], [-4.413, 0.852, 22.71], [-2.931, 4.995, 24.92], [-2.931, 2.233, 24.93], [-11.764, 2.199, 24.955], [-11.762, 4.964, 24.95], [-8.836, 4.996, 24.92], [-8.832, 2.233, 24.931], [-5.883, 2.249, 24.912], [-5.881, 5.009, 24.89]]}, "structure_relaxed_in_r2scan": {"lattice_angstrom": [[0.0, 5.545, 0.0], [-11.762, 0.0, 0.0], [-0.015, -2.497, 45.535]], "species": ["Ag", "Ag", "Ag", "Ag", "Ag", "Ag", "Ag", "Ag", "Ag", "Ag", "In", "In", "Ag", "In", "In", "Ge", "Ge", "Si", "Ge", "Si", "Si", "Si", "Si", "Si", "Ge", "Ge", "Ge", "Ge", "Ge", "Ge", "Si", "Si", "Si", "Si", "Si", "Si", "Ge", "Ge", "Ge", "Si", "Si", "Si", "Ge", "Ge", "Ge", "Si", "Si", "Si", "Ge", "Ge", "Ge", "Si", "Si", "Si", "Ge", "Ge", "Ge", "Si", "Si", "Si", "Ge", "Ge", "Ge", "Si", "Si", "Si", "Ge", "Ge", "Ge", "Si", "Si", "Si", "Ge", "Ge", "Ge", "Si", "Si", "Si", "Ge", "Ge", "Ge", "Ge", "Ge", "Ge", "Si", "Si", "Si", "Ge", "Ge", "Si", "Ge", "Si", "Si", "Si", "Si", "Si", "Ge", "Ge", "Ge", "Ge", "Ge", "Ge", "Si", "Si", "Si", "Ag", "In", "In", "In", "Ag", "In", "Ag", "Ag", "Ag", "Ag", "Ag", "Ag", "Ag", "Ag", "Ag", "Ag", "In", "Ag", "In", "Ag", "In", "Ag", "In", "Ag", "Ag", "Ag", "Ag", "Ag", "Ag", "Ag", "Ag", "Ag", "In", "Ag", "In", "Ag", "In", "Ag", "In"], "cartesian_positions_angstrom": [[-7.335, 3.323, -18.379], [-4.399, 3.325, -18.378], [-1.443, 3.273, -18.325], [-10.292, 3.272, -18.322], [-7.319, 0.57, -18.321], [-4.416, 0.572, -18.321], [-1.459, 0.483, -18.284], [-10.277, 0.481, -18.283], [-8.903, 1.942, -16.223], [-2.828, 1.946, -16.222], [-5.866, 2.114, -16.225], [0.006, 4.577, -16.149], [-11.746, 1.854, -16.085], [-8.224, 4.637, -16.066], [-3.52, 4.639, -16.063], [-9.802, 1.451, -13.76], [-1.946, 1.45, -13.759], [0.007, 5.584, -13.694], [-5.873, 1.327, -13.707], [-7.881, 5.548, -13.644], [-3.866, 5.547, -13.641], [-9.811, 2.788, -11.78], [-1.938, 2.787, -11.779], [-5.874, 2.75, -11.778], [-11.755, 4.168, -11.751], [-7.84, 4.122, -11.738], [-3.909, 4.121, -11.736], [-9.797, 1.383, -9.822], [-1.953, 1.382, -9.822], [-5.876, 1.379, -9.808], [-7.836, 5.54, -9.802], [-11.756, 5.552, -9.8], [-3.915, 5.54, -9.802], [-9.796, 2.77, -7.854], [-1.957, 2.77, -7.854], [-5.877, 2.771, -7.847], [-11.758, 4.156, -7.846], [-7.839, 4.158, -7.841], [-3.915, 4.158, -7.841], [0.003, -0.003, -5.884], [-7.839, -0.001, -5.881], [-3.917, -0.001, -5.881], [-1.957, 1.386, -5.886], [-9.8, 1.386, -5.886], [-5.878, 1.386, -5.884], [-9.802, 2.772, -3.921], [-5.881, 2.772, -3.921], [-1.96, 2.772, -3.921], [0.0, 4.158, -3.921], [-7.841, 4.158, -3.921], [-3.921, 4.158, -3.921], [-7.841, 0.0, -1.96], [-3.921, 0.0, -1.96], [0.0, 0.0, -1.96], [-9.802, 1.386, -1.96], [-5.881, 1.386, -1.96], [-1.96, 1.386, -1.96], [-5.881, 2.772, 0.0], [-1.96, 2.772, 0.0], [-9.802, 2.772, 0.0], [-7.841, 4.158, 0.0], [-3.921, 4.158, 0.0], [0.0, 4.158, 0.0], [-3.921, 0.0, 1.96], [0.0, 0.0, 1.96], [-7.841, 0.0, 1.96], [-5.881, 1.386, 1.96], [-1.96, 1.386, 1.96], [-9.802, 1.386, 1.96], [-1.96, 2.772, 3.921], [-9.802, 2.772, 3.921], [-5.881, 2.772, 3.921], [-3.921, 4.158, 3.921], [0.0, 4.158, 3.921], [-7.841, 4.158, 3.921], [-0.002, -0.0, 5.883], [-7.843, -0.001, 5.887], [-3.924, -0.001, 5.887], [-1.964, 1.386, 5.877], [-9.803, 1.386, 5.877], [-5.883, 1.388, 5.881], [-11.765, 4.16, 7.847], [-7.845, 4.162, 7.856], [-3.924, 4.162, 7.856], [-9.803, 2.774, 7.833], [-1.966, 2.774, 7.833], [-5.884, 2.777, 7.839], [-5.885, 1.38, 9.79], [-9.805, 1.391, 9.791], [-11.767, 5.554, 9.806], [-1.966, 1.391, 9.79], [-7.844, 5.55, 9.824], [-3.928, 5.549, 9.824], [-9.798, 2.812, 11.721], [-1.975, 2.812, 11.72], [-5.886, 2.77, 11.732], [-0.006, 4.176, 11.773], [-7.83, 4.148, 11.784], [-3.943, 4.148, 11.785], [-9.769, 1.379, 13.606], [-2.006, 1.38, 13.606], [-5.888, 1.343, 13.652], [-11.768, 0.056, 13.708], [-7.847, 5.48, 13.778], [-3.927, 5.483, 13.778], [-5.884, 5.059, 16.037], [-2.377, 2.286, 16.063], [-9.387, 2.272, 16.065], [-5.88, 2.341, 16.156], [-8.702, 4.962, 16.163], [-11.764, 4.805, 16.183], [-3.066, 4.977, 16.165], [-7.366, 0.899, 18.249], [-4.417, 0.884, 18.261], [-10.32, 0.802, 18.289], [-1.456, 0.803, 18.285], [-4.414, 3.644, 18.304], [-7.336, 3.66, 18.308], [-10.297, 3.602, 18.342], [-1.46, 3.603, 18.345], [-2.958, 4.998, 20.49], [-2.957, 2.221, 20.511], [-11.762, 2.203, 20.505], [-11.763, 4.977, 20.557], [-8.806, 5.003, 20.489], [-8.806, 2.225, 20.51], [-5.883, 2.254, 20.506], [-5.882, 5.03, 20.506], [-4.407, 3.617, 22.752], [-1.47, 3.588, 22.749], [-1.475, 0.821, 22.741], [-10.289, 0.822, 22.742], [-10.294, 3.589, 22.748], [-7.358, 3.619, 22.751], [-7.352, 0.852, 22.746], [-4.413, 0.851, 22.746], [-2.924, 4.98, 25.007], [-2.923, 2.212, 24.985], [-11.763, 2.18, 24.989], [-11.763, 4.951, 24.997], [-8.842, 4.98, 25.006], [-8.841, 2.212, 24.986], [-5.882, 2.232, 24.988], [-5.882, 5.003, 24.942]]}}, {"contact_face": "(110)", "contact_strains_percent": [-6.3, -6.3], "area_angstrom2": 65.2, "formula": "Ag40Ge42In15Si42", "electron_barrier_eV": 0.88, "hole_barrier_eV": 0.15, "interface_energy_J_per_m2": 0.73, "k_mesh": [4, 4, 1], "largest_force_eV_per_angstrom": 0.043, "relaxation_settled": true, "thickest_mixed_layer_angstrom": 0.0, "contact_atoms": 55, "contact_atoms_over_3.6_angstrom_from_the_semiconductors": 40, "structure_from_the_learned_potential": {"lattice_angstrom": [[3.921, 5.545, 0.0], [-7.841, 5.545, 0.0], [-5.314, 0.998, 43.651]], "species": ["Ag", "In", "Ag", "Ag", "In", "In", "Ag", "Ag", "Ag", "Ag", "Ag", "In", "Ag", "In", "Ag", "In", "Ag", "Ag", "Ag", "Ge", "Si", "Ge", "Si", "Ge", "Si", "Si", "Ge", "Si", "Si", "Ge", "Ge", "Ge", "Ge", "Si", "Ge", "Si", "Si", "Si", "Si", "Si", "Ge", "Ge", "Ge", "Si", "Si", "Si", "Ge", "Ge", "Ge", "Si", "Si", "Si", "Ge", "Ge", "Ge", "Si", "Si", "Si", "Ge", "Ge", "Ge", "Si", "Si", "Si", "Ge", "Ge", "Ge", "Si", "Si", "Si", "Ge", "Ge", "Ge", "Si", "Si", "Si", "Ge", "Ge", "Ge", "Si", "Si", "Si", "Ge", "Ge", "Ge", "Ge", "Ge", "Ge", "Si", "Si", "Si", "Si", "Ge", "Si", "Ge", "Si", "Ge", "Si", "Ge", "Ge", "Ge", "Si", "Si", "Ag", "Ag", "In", "In", "Ag", "In", "Ag", "Ag", "Ag", "Ag", "Ag", "Ag", "In", "Ag", "In", "In", "Ag", "Ag", "Ag", "Ag", "Ag", "Ag", "Ag", "Ag", "Ag", "In", "Ag", "In", "Ag", "In", "Ag", "Ag", "Ag", "Ag", "Ag", "Ag"], "cartesian_positions_angstrom": [[-3.946, 8.791, -19.775], [-5.211, 4.121, -19.664], [-1.26, 1.322, -19.576], [-2.664, 5.227, -19.486], [1.381, 2.198, -19.568], [-0.03, 6.08, -19.436], [-0.674, 3.689, -18.015], [-6.999, 5.338, -17.95], [2.017, 4.554, -17.906], [-3.35, 2.772, -17.866], [-2.438, 7.762, -17.664], [-3.86, 5.416, -16.908], [-5.617, 7.473, -16.747], [-1.084, 1.348, -16.492], [-0.516, 6.045, -16.417], [-3.908, 9.393, -15.649], [-1.06, 8.806, -15.398], [0.733, 3.699, -15.354], [-2.144, 3.694, -15.267], [-5.896, 7.005, -13.931], [-3.94, 5.47, -13.932], [-1.99, 6.963, -13.792], [-0.045, 5.515, -13.778], [1.941, 6.916, -13.752], [-3.898, 11.098, -13.668], [-5.858, 8.295, -11.853], [-3.923, 4.188, -11.84], [-1.956, 2.802, -11.81], [-1.947, 8.307, -11.783], [0.025, 4.152, -11.784], [-3.902, 9.694, -11.73], [-5.872, 6.936, -9.85], [1.964, 6.944, -9.832], [-3.916, 5.545, -9.846], [-1.947, 6.928, -9.813], [0.012, 5.539, -9.818], [-3.917, 11.096, -9.796], [-5.874, 8.314, -7.868], [-1.957, 2.776, -7.859], [-1.956, 8.316, -7.85], [-3.917, 4.163, -7.868], [0.01, 4.158, -7.852], [-3.914, 9.707, -7.839], [-3.919, 5.541, -5.893], [-7.84, 5.548, -5.879], [0.004, 5.542, -5.886], [-1.956, 6.93, -5.885], [-5.876, 6.934, -5.894], [1.962, 6.936, -5.889], [-1.96, 8.317, -3.921], [-5.881, 8.317, -3.921], [-1.96, 2.772, -3.921], [-3.921, 4.158, -3.921], [-3.921, 9.703, -3.921], [0.0, 4.158, -3.921], [-3.921, 5.545, -1.96], [0.0, 0.0, -1.96], [0.0, 5.545, -1.96], [-1.96, 6.931, -1.96], [-5.881, 6.931, -1.96], [1.96, 6.931, -1.96], [-1.96, 8.317, 0.0], [-5.881, 8.317, 0.0], [-1.96, 2.772, 0.0], [-3.921, 4.158, 0.0], [-3.921, 9.703, 0.0], [0.0, 4.158, 0.0], [-3.921, 5.545, 1.96], [-7.841, 5.545, 1.96], [0.0, 5.545, 1.96], [-1.96, 6.931, 1.96], [-5.881, 6.931, 1.96], [1.96, 6.931, 1.96], [-1.96, 8.317, 3.921], [1.96, 2.772, 3.921], [-1.96, 2.772, 3.921], [-3.921, 4.158, 3.921], [-3.921, 9.703, 3.921], [0.0, 4.158, 3.921], [-3.927, 5.554, 5.871], [-7.846, 5.537, 5.888], [-0.003, 5.538, 5.898], [-1.96, 6.932, 5.877], [-5.889, 6.937, 5.902], [1.959, 6.93, 5.891], [-3.92, 4.17, 7.823], [-3.933, 9.698, 7.857], [-0.006, 4.157, 7.878], [-1.952, 8.32, 7.835], [-1.973, 2.771, 7.859], [-5.898, 8.306, 7.892], [-3.923, 5.591, 9.757], [-1.936, 6.916, 9.782], [3.874, 5.542, 9.822], [1.928, 6.949, 9.843], [0.01, 5.502, 9.885], [-5.912, 6.915, 9.867], [-1.935, 8.408, 11.641], [-3.925, 4.284, 11.728], [-3.984, 9.638, 11.727], [0.087, 4.066, 11.868], [-2.015, 2.76, 11.871], [-5.827, 8.101, 11.99], [1.157, 6.39, 13.391], [-4.511, 6.164, 13.462], [-1.716, 7.359, 13.981], [-3.906, 11.046, 13.977], [-3.202, 3.501, 14.296], [-0.568, 4.461, 14.543], [1.373, 2.266, 14.596], [-3.904, 8.52, 15.336], [-5.444, 4.437, 15.593], [-1.261, 1.983, 15.728], [-2.877, 5.76, 15.983], [-0.072, 6.738, 16.245], [1.711, 4.426, 16.583], [-7.525, 5.577, 16.989], [-5.105, 6.926, 17.322], [-3.603, 3.47, 17.726], [-0.965, 4.359, 17.609], [-2.384, 8.051, 17.664], [-5.841, 4.834, 19.176], [-3.182, 5.771, 19.237], [0.704, 2.564, 18.9], [-4.603, 9.333, 19.005], [-0.509, 6.647, 19.294], [-1.784, 1.255, 18.469], [-5.262, 7.081, 20.815], [-7.897, 6.042, 20.76], [1.307, 4.996, 20.705], [-1.275, 4.008, 20.521], [-3.952, 3.443, 20.854], [-2.66, 8.088, 20.833], [-4.624, 9.322, 22.536], [-5.964, 4.785, 22.576], [-2.035, 1.88, 22.313], [0.586, 2.794, 22.405], [-3.342, 5.681, 22.414], [-0.7, 6.51, 22.273]]}, "structure_relaxed_in_r2scan": {"lattice_angstrom": [[3.921, 5.545, 0.0], [-7.841, 5.545, 0.0], [-5.372, 0.953, 43.586]], "species": ["Ag", "In", "Ag", "Ag", "In", "In", "Ag", "Ag", "Ag", "Ag", "Ag", "In", "Ag", "In", "Ag", "In", "Ag", "Ag", "Ag", "Ge", "Si", "Ge", "Si", "Ge", "Si", "Si", "Ge", "Si", "Si", "Ge", "Ge", "Ge", "Ge", "Si", "Ge", "Si", "Si", "Si", "Si", "Si", "Ge", "Ge", "Ge", "Si", "Si", "Si", "Ge", "Ge", "Ge", "Si", "Si", "Si", "Ge", "Ge", "Ge", "Si", "Si", "Si", "Ge", "Ge", "Ge", "Si", "Si", "Si", "Ge", "Ge", "Ge", "Si", "Si", "Si", "Ge", "Ge", "Ge", "Si", "Si", "Si", "Ge", "Ge", "Ge", "Si", "Si", "Si", "Ge", "Ge", "Ge", "Ge", "Ge", "Ge", "Si", "Si", "Si", "Si", "Ge", "Si", "Ge", "Si", "Ge", "Si", "Ge", "Ge", "Ge", "Si", "Si", "Ag", "Ag", "In", "In", "Ag", "In", "Ag", "Ag", "Ag", "Ag", "Ag", "Ag", "In", "Ag", "In", "In", "Ag", "Ag", "Ag", "Ag", "Ag", "Ag", "Ag", "Ag", "Ag", "In", "Ag", "In", "Ag", "In", "Ag", "Ag", "Ag", "Ag", "Ag", "Ag"], "cartesian_positions_angstrom": [[-3.938, 8.803, -19.798], [-5.203, 4.127, -19.637], [-1.243, 1.338, -19.553], [-2.683, 5.299, -19.458], [1.417, 2.151, -19.5], [-0.036, 6.135, -19.39], [-0.675, 3.702, -18.016], [-7.011, 5.302, -17.925], [2.027, 4.543, -17.942], [-3.322, 2.809, -17.857], [-2.458, 7.779, -17.65], [-3.91, 5.432, -16.887], [-5.683, 7.472, -16.684], [-1.113, 1.342, -16.496], [-0.521, 6.061, -16.432], [-3.913, 9.362, -15.649], [-1.042, 8.78, -15.385], [0.687, 3.736, -15.362], [-2.161, 3.723, -15.298], [-5.904, 6.974, -13.928], [-3.948, 5.46, -13.889], [-1.989, 6.944, -13.773], [-0.034, 5.53, -13.769], [1.954, 6.928, -13.755], [-3.917, 11.074, -13.65], [-5.86, 8.284, -11.844], [-3.922, 4.168, -11.81], [-1.945, 2.79, -11.781], [-1.955, 8.298, -11.76], [0.024, 4.152, -11.777], [-3.906, 9.681, -11.708], [-5.875, 6.932, -9.846], [1.963, 6.936, -9.818], [-3.919, 5.543, -9.834], [-1.948, 6.917, -9.803], [0.012, 5.534, -9.814], [-3.918, 11.094, -9.784], [-5.876, 8.312, -7.866], [-1.959, 2.776, -7.853], [-1.957, 8.312, -7.845], [-3.92, 4.164, -7.859], [0.009, 4.159, -7.847], [-3.916, 9.704, -7.833], [-3.92, 5.542, -5.888], [-7.839, 5.546, -5.877], [0.002, 5.541, -5.884], [-1.957, 6.931, -5.882], [-5.877, 6.936, -5.892], [1.962, 6.936, -5.887], [-1.96, 8.317, -3.921], [-5.881, 8.317, -3.921], [-1.96, 2.772, -3.921], [-3.921, 4.158, -3.921], [-3.921, 9.703, -3.921], [0.0, 4.158, -3.921], [-3.921, 5.545, -1.96], [0.0, 0.0, -1.96], [0.0, 5.545, -1.96], [-1.96, 6.931, -1.96], [-5.881, 6.931, -1.96], [1.96, 6.931, -1.96], [-1.96, 8.317, 0.0], [-5.881, 8.317, 0.0], [-1.96, 2.772, 0.0], [-3.921, 4.158, 0.0], [-3.921, 9.703, 0.0], [0.0, 4.158, 0.0], [-3.921, 5.545, 1.96], [-7.841, 5.545, 1.96], [0.0, 5.545, 1.96], [-1.96, 6.931, 1.96], [-5.881, 6.931, 1.96], [1.96, 6.931, 1.96], [-1.96, 8.317, 3.921], [1.96, 2.772, 3.921], [-1.96, 2.772, 3.921], [-3.921, 4.158, 3.921], [-3.921, 9.703, 3.921], [0.0, 4.158, 3.921], [-3.927, 5.552, 5.87], [-7.846, 5.534, 5.89], [-0.005, 5.538, 5.896], [-1.962, 6.933, 5.876], [-5.89, 6.937, 5.899], [1.959, 6.928, 5.886], [-3.922, 4.163, 7.82], [-3.934, 9.693, 7.856], [-0.008, 4.154, 7.872], [-1.955, 8.316, 7.834], [-1.974, 2.771, 7.85], [-5.9, 8.308, 7.885], [-3.929, 5.587, 9.74], [-1.947, 6.911, 9.776], [3.88, 5.543, 9.814], [1.924, 6.938, 9.822], [0.002, 5.502, 9.87], [-5.912, 6.923, 9.859], [-1.953, 8.39, 11.652], [-3.936, 4.27, 11.718], [-3.984, 9.657, 11.738], [0.07, 4.049, 11.86], [-2.025, 2.784, 11.826], [-5.82, 8.112, 11.977], [1.199, 6.456, 13.406], [-4.486, 6.153, 13.47], [-1.662, 7.382, 14.006], [-3.929, 11.039, 14.025], [-3.149, 3.547, 14.289], [-0.492, 4.491, 14.534], [1.403, 2.256, 14.557], [-3.871, 8.52, 15.341], [-5.416, 4.407, 15.618], [-1.199, 2.026, 15.737], [-2.834, 5.765, 16.002], [-0.011, 6.77, 16.244], [1.737, 4.423, 16.551], [-7.503, 5.582, 16.98], [-5.095, 6.927, 17.278], [-3.569, 3.474, 17.75], [-0.936, 4.365, 17.587], [-2.36, 8.039, 17.69], [-5.839, 4.844, 19.173], [-3.169, 5.785, 19.25], [0.705, 2.517, 18.85], [-4.612, 9.334, 18.968], [-0.49, 6.634, 19.304], [-1.796, 1.219, 18.443], [-5.273, 7.094, 20.796], [-7.912, 6.033, 20.729], [1.298, 4.955, 20.683], [-1.272, 3.953, 20.466], [-3.975, 3.447, 20.817], [-2.681, 8.116, 20.818], [-4.648, 9.327, 22.529], [-5.991, 4.78, 22.587], [-2.078, 1.844, 22.229], [0.559, 2.767, 22.371], [-3.388, 5.683, 22.38], [-0.736, 6.489, 22.221]]}}, {"contact_face": "(110)", "contact_strains_percent": [-6.3, -6.3], "area_angstrom2": 43.5, "formula": "Ag22Ge26In10Si26", "electron_barrier_eV": 0.94, "hole_barrier_eV": 0.09, "interface_energy_J_per_m2": 0.81, "k_mesh": [4, 4, 1], "largest_force_eV_per_angstrom": 0.088, "relaxation_settled": true, "thickest_mixed_layer_angstrom": 0.0, "contact_atoms": 32, "contact_atoms_over_3.6_angstrom_from_the_semiconductors": 24, "structure_from_the_learned_potential": {"lattice_angstrom": [[3.921, 5.545, 0.0], [-3.921, 5.545, 0.0], [3.851, -0.019, 39.727]], "species": ["Ag", "Ag", "In", "In", "Ag", "Ag", "Ag", "Ag", "In", "In", "Si", "Si", "Ge", "Ge", "Ge", "Ge", "Si", "Si", "Si", "Si", "Ge", "Ge", "Si", "Si", "Ge", "Ge", "Si", "Si", "Ge", "Ge", "Si", "Si", "Ge", "Ge", "Si", "Si", "Ge", "Ge", "Si", "Si", "Ge", "Ge", "Si", "Si", "Ge", "Ge", "Si", "Si", "Ge", "Ge", "Ge", "Ge", "Si", "Si", "Si", "Si", "Ge", "Ge", "Ge", "Ge", "Si", "Si", "In", "In", "Ag", "Ag", "Ag", "Ag", "In", "In", "Ag", "Ag", "Ag", "Ag", "Ag", "Ag", "Ag", "In", "Ag", "In", "Ag", "Ag", "Ag", "Ag"], "cartesian_positions_angstrom": [[0.38, 0.807, -16.574], [0.393, 6.344, -16.552], [0.386, 9.052, -16.523], [0.393, 3.51, -16.471], [-1.589, 4.954, -15.125], [2.378, 4.953, -15.105], [-1.569, 7.762, -14.59], [2.312, 7.763, -14.578], [0.394, 6.109, -13.433], [-3.518, 6.162, -13.412], [1.94, 8.268, -11.974], [-1.986, 8.267, -11.967], [0.001, 9.687, -11.72], [-0.0, 4.14, -11.701], [1.973, 6.947, -9.887], [-1.949, 6.946, -9.882], [0.006, 11.087, -9.779], [0.007, 5.547, -9.771], [1.966, 8.316, -7.889], [-1.955, 8.315, -7.886], [0.006, 9.708, -7.823], [0.006, 4.163, -7.82], [-3.919, 5.55, -5.873], [0.002, 5.551, -5.871], [-1.957, 6.938, -5.9], [1.964, 6.939, -5.902], [-1.96, 8.317, -3.921], [-1.96, 2.772, -3.921], [0.0, 9.703, -3.921], [0.0, 4.158, -3.921], [0.0, 0.0, -1.96], [0.0, 5.545, -1.96], [-1.96, 6.931, -1.96], [1.96, 6.931, -1.96], [-1.96, 8.317, 0.0], [-1.96, 2.772, 0.0], [0.0, 9.703, 0.0], [0.0, 4.158, 0.0], [-3.921, 5.545, 1.96], [0.0, 5.545, 1.96], [-1.96, 6.931, 1.96], [1.96, 6.931, 1.96], [1.96, 2.772, 3.921], [-1.96, 2.772, 3.921], [0.0, 9.703, 3.921], [0.0, 4.158, 3.921], [-3.926, 5.55, 5.871], [-0.006, 5.549, 5.873], [-1.964, 6.937, 5.902], [1.956, 6.937, 5.9], [-0.007, 9.704, 7.819], [-0.007, 4.159, 7.822], [-1.968, 8.312, 7.89], [1.952, 8.312, 7.887], [-0.013, 11.086, 9.77], [-0.014, 5.537, 9.777], [1.952, 6.939, 9.883], [-1.968, 6.939, 9.887], [-0.027, 9.672, 11.693], [-0.026, 4.128, 11.71], [1.911, 8.258, 11.967], [-2.004, 8.259, 11.971], [0.341, 6.138, 13.415], [0.326, 0.543, 13.438], [-1.666, 7.756, 14.564], [2.287, 7.754, 14.578], [-1.609, 4.943, 15.116], [2.266, 4.946, 15.148], [0.33, 9.042, 16.477], [0.318, 3.493, 16.523], [0.334, 0.789, 16.556], [0.309, 6.342, 16.58], [-1.64, 7.683, 18.213], [2.293, 4.9, 18.229], [2.277, 7.679, 18.205], [-1.644, 4.899, 18.235], [0.32, 3.509, 19.867], [0.319, 0.746, 19.865], [0.321, 9.051, 19.864], [0.323, 6.285, 19.864], [-1.647, 4.897, 21.499], [-1.64, 7.677, 21.52], [2.294, 4.896, 21.502], [2.272, 7.675, 21.524]]}, "structure_relaxed_in_r2scan": {"lattice_angstrom": [[3.921, 5.545, 0.0], [-3.921, 5.545, 0.0], [3.906, 0.025, 39.666]], "species": ["Ag", "Ag", "In", "In", "Ag", "Ag", "Ag", "Ag", "In", "In", "Si", "Si", "Ge", "Ge", "Ge", "Ge", "Si", "Si", "Si", "Si", "Ge", "Ge", "Si", "Si", "Ge", "Ge", "Si", "Si", "Ge", "Ge", "Si", "Si", "Ge", "Ge", "Si", "Si", "Ge", "Ge", "Si", "Si", "Ge", "Ge", "Si", "Si", "Ge", "Ge", "Si", "Si", "Ge", "Ge", "Ge", "Ge", "Si", "Si", "Si", "Si", "Ge", "Ge", "Ge", "Ge", "Si", "Si", "In", "In", "Ag", "Ag", "Ag", "Ag", "In", "In", "Ag", "Ag", "Ag", "Ag", "Ag", "Ag", "Ag", "In", "Ag", "In", "Ag", "Ag", "Ag", "Ag"], "cartesian_positions_angstrom": [[0.3, 0.781, -16.604], [0.309, 6.318, -16.58], [0.307, 9.004, -16.464], [0.312, 3.462, -16.4], [-1.675, 4.937, -15.191], [2.299, 4.937, -15.18], [-1.655, 7.746, -14.49], [2.218, 7.746, -14.482], [0.313, 5.979, -13.506], [-3.601, 6.054, -13.471], [2.04, 8.354, -11.951], [-1.889, 8.347, -11.949], [0.076, 9.712, -11.654], [0.077, 4.165, -11.636], [2.018, 6.962, -9.886], [-1.904, 6.959, -9.882], [0.056, 11.115, -9.731], [0.059, 5.576, -9.726], [1.99, 8.327, -7.887], [-1.931, 8.327, -7.886], [0.03, 9.715, -7.81], [0.031, 4.173, -7.808], [-3.905, 5.549, -5.865], [0.016, 5.55, -5.863], [-1.945, 6.944, -5.903], [1.976, 6.945, -5.904], [-1.96, 8.317, -3.921], [-1.96, 2.772, -3.921], [0.0, 9.703, -3.921], [0.0, 4.158, -3.921], [0.0, 0.0, -1.96], [0.0, 5.545, -1.96], [-1.96, 6.931, -1.96], [1.96, 6.931, -1.96], [-1.96, 8.317, 0.0], [-1.96, 2.772, 0.0], [0.0, 9.703, 0.0], [0.0, 4.158, 0.0], [-3.921, 5.545, 1.96], [0.0, 5.545, 1.96], [-1.96, 6.931, 1.96], [1.96, 6.931, 1.96], [1.96, 2.772, 3.921], [-1.96, 2.772, 3.921], [0.0, 9.703, 3.921], [0.0, 4.158, 3.921], [-3.911, 5.551, 5.863], [0.01, 5.55, 5.864], [-1.95, 6.946, 5.906], [1.97, 6.945, 5.905], [0.021, 9.719, 7.81], [0.02, 4.172, 7.811], [-1.94, 8.328, 7.89], [1.979, 8.327, 7.888], [0.044, 11.119, 9.731], [0.042, 5.569, 9.735], [2.003, 6.958, 9.884], [-1.916, 6.96, 9.888], [0.062, 9.705, 11.64], [0.062, 4.162, 11.656], [2.018, 8.345, 11.953], [-1.895, 8.35, 11.955], [0.28, 6.038, 13.485], [0.274, 0.423, 13.52], [-1.739, 7.746, 14.484], [2.225, 7.745, 14.491], [-1.658, 4.937, 15.199], [2.212, 4.938, 15.211], [0.279, 9.01, 16.422], [0.275, 3.462, 16.481], [0.28, 0.778, 16.599], [0.27, 6.33, 16.623], [-1.684, 7.659, 18.21], [2.272, 4.869, 18.249], [2.228, 7.658, 18.205], [-1.672, 4.868, 18.254], [0.294, 3.478, 19.849], [0.286, 0.715, 19.844], [0.295, 9.018, 19.848], [0.292, 6.25, 19.845], [-1.666, 4.878, 21.439], [-1.678, 7.668, 21.481], [2.281, 4.878, 21.443], [2.235, 7.667, 21.485]]}}], "notes_on_the_results": {"notes": ["at hole barriers under 0.13 eV the Fermi level is inside r²SCAN's own valence band, whose holes may hold the barrier up", "the search could add or remove atoms at the chemical potentials given, as if from a reservoir, and the interface energy includes what that gained; had the two crystals been their only source, with pure elements left over, the same cells would give 0.82 J/m², or less if those elements reacted in turn"]}, "run_times": ["structure search with the learned potential PET-MAD, 4 runs (84 to 214 atoms): 372 to 902 s each on 16 vCPUs (AMD EPYC, Intel Xeon).", "r²SCAN relaxation in our DFT code (214 atoms): 165 s on 60 vCPUs (AMD EPYC).", "r²SCAN single point in our DFT code (214 atoms): 346 s on 60 vCPUs (AMD EPYC).", "r²SCAN relaxation in our DFT code, 3 runs (84 to 144 atoms): 43 to 166 s each on 16 vCPUs (AMD EPYC).", "r²SCAN single point in our DFT code, 3 runs (84 to 144 atoms): 133 to 233 s each on 16 vCPUs (AMD EPYC, Intel Xeon)."]}